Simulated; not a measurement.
{"formula": "Ca3Cr2O7", "space_group": "I4/mmm", "property": "magnetic ground state among collinear orders", "method": {"name": "r²SCAN+U (U = 1 eV on Cr)", "program": "dft", "known_error": "On oxides and halides with a U in our tests, it told rightly whether a magnet has a net moment or is an antiferromagnet in 158 of 184, missed measured ordered moments by 0.3 μB on average, and gave an order to 10 of 11 that really have none. Its competing phases and elements may have used one too. Put on one zero, their energies agreed within 0.13 meV per atom in nine of ten, but about one magnetic run in fifty ended in another state."}, "notes": ["The moments are spins alone, and a site's is that within a sphere whose radius is about 0.4 of its atom's shortest bond.", "A label such as O1 counts that element's sites, in the structure's order."], "caution": "Some of these results are doubtful; see the notes after them.", "values": {"magnetic_order": "antiferromagnetic", "kind_of_order_is_decided_in_this_method": false, "net_moment_μB_per_formula_unit": 0.0, "site_moments_μB": {"Cr": [1.61, -1.61], "O1": [0.08, -0.08], "O2": [0.04, -0.04]}, "list_of_orders": [{"order": "the ground state's order (spins opposed in none of the Cr–Cr pairs at 3.75 Å, all at 3.79 Å and half at 6.30 Å)", "energy_meV_per_magnetic_atom": -67}, {"order": "spins opposed in all of the Cr–Cr pairs at 3.75 Å, all at 3.79 Å and half at 6.30 Å", "energy_meV_per_magnetic_atom": -43}, {"order": "spins opposed in none of the Cr–Cr pairs at 3.75 Å, half at 3.79 Å and half at 6.30 Å", "energy_meV_per_magnetic_atom": -41}, {"order": "spins opposed in all of the Cr–Cr pairs at 3.75 Å, half at 3.79 Å and half at 6.30 Å", "energy_meV_per_magnetic_atom": -16.8}, {"order": "parallel spins", "energy_meV_per_magnetic_atom": 0}]}, "structure": {"cell": {"a": 3.781, "c": 18.906}, "sites": [["Ca", "2a", 0, 0, 0], ["Ca", "4e", 0, 0, 0.1821], ["Cr", "4e", 0, 0, 0.401], ["O", "2b", 0, 0, 0.5], ["O", "4e", 0, 0, 0.3024], ["O", "8g", 0, 0.5, 0.0973]], "relaxed_in": "r²SCAN+U (U = 1 eV on Cr)", "starting_structure": "a guess, made by putting other elements into a known structure and scaling its cell"}, "ground_state": {"method": "r²SCAN+U", "program": "dft", "energy_above_hull_meV_per_atom": 56}, "notes_on_the_results": {"notes": ["By their coarse meshes of k-points, the list's energies can be several meV off.", "Another structure of this formula, one from Alexandria in space group Cmc2_1, lies 21 meV per atom below the crystal.", "The magnetic order is undecided, since a last start reached a state below the one that is given, and no other orders were tried there. Spins are parallel out to 3.74 Å, and opposed in all of the Cr–Cr pairs at 3.78 Å and in all at 5.32 Å. The spins form alternating (110) layers, 2.7 Å apart. The pairs that O bridges at over 140° are Cr–O–Cr at 3.74 Å (180°), all parallel; and Cr–O–Cr at 3.78 Å (178°), all opposed.", "This is the lowest state, but for one that is told of below, found from 16 collinear starts. The list's distances and energies, per Cr, are from rougher runs with fewer k-points, on the structure relaxed from parallel spins. With the two compared states relaxed and with the full k-points, this state lies 68 meV per Cr below parallel spins. The list leaves out further states, from +1.8 up.", "Relaxed from bonds that are long and short in turn from ion to ion, which the starting structure's symmetry forbids, the crystal reaches a state with parallel spins that lies 61 meV per Cr below the state that is given, with a gap of about 0.5 eV. That shifts atoms by up to 0.36 Å, and the gain includes any tilts or other moves that come with it. So it would distort, and the values are the undistorted crystal's.", "The electrons with a U may settle in several states, and this is the lowest that a search found in this cell. The orbitals with a U have less symmetry than the starting structure, and the atoms were free to follow. A run that starts from free atoms' orbitals, with high parallel spins, ends instead in a metal. That lies 10 meV per atom above the lowest state that a search of the orbitals finds, with both on a starting guess that a learned potential had relaxed and DFT hadn't.", "In our tests on oxides of tetravalent or pentavalent Cr, so narrow a gap in r²SCAN with a U was typically a quarter of HSE06's. So it may be several times too narrow, though the only one that we could set against measurement was too wide."]}}